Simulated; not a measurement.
{"molecule": "AsCl2(NHtBu)", "what": "The cross section and rate for the ionisation of (tert-butylamino)dichloroarsine by electrons, with its polarisability, in the gas", "formula": "C4H10AsCl2N", "ligands": {"NHtBu": "tert-butylamido"}, "about": "Each species is calculated as one molecule in vacuum, in its lowest form found. Molecules are chosen to fill series, and some have never been made.", "series": ["The ions of MCl2(NHtBu), in the gas", "The ions of As(NHtBu)X2, in the gas", "The ions of AsCl2X, in the gas"], "method": {"structure": "The lowest form found of the neutral, a singlet, from starts that the learned potential OrbMol-v2 proposed. It was relaxed in ωB97X-D3(BJ), in PySCF.", "cross_section": "The binary-encounter-Bethe (BEB) model of Kim and Rudd (Phys. Rev. A 50, 3954), a formula with no fitted constant, on the binding and kinetic energies of Hartree–Fock orbitals from PySCF 2.15.1. Those are in def2-TZVP. The level with the largest share (53%) of the orbital that ωB97X-D3(BJ)'s ion lacks is moved to ωB97M-V's vertical ionisation energy, as is any that lies above that, and the others keep Hartree–Fock's energies, which are often too deep. The rates depend strongly on those levels, so they're rougher than the peak. It's the total over all the ions that a collision gives, but leaves out excitation followed by autoionisation. Orbitals of like energies are listed together. Atoms beyond Ne have that basis uncontracted, and SBKJC core potentials, after Huo and Kim (Chem. Phys. Lett. 319, 576). Ionisation from those cores is left out.", "on_G₀W₀'s_levels": "The same sum, on ωB97X-D3(BJ)'s orbitals in that basis, with their binding energies from PySCF's G₀W₀ (density-fitted, by analytic continuation), and with no level moved. Each estimates a band of the photoelectron spectrum, without spin–orbit coupling, though beyond about 20 eV a real band often breaks up into satellites. Levels that DFT puts deeper than 40 eV only keep DFT's energies, and are marked so. A level's make-up is Löwdin's, in the free atoms' orbitals.", "dipole_and_polarisability": "ωB97M-V without its VV10 term, in PySCF, with all electrons in x2c-TZVPPall and diffuse functions. The polarisability is the electronic part alone, from the dipole in small static fields."}, "checks_against_measurements": ["On 13 measured peak cross sections of main-group molecules (etchants, CO2 and halides of Si, Ga, Ge and Sn), BEB on Hartree–Fock's levels is off by a mean of 1.54 Å² (20.6%), and it misses the limits that were set beforehand (20% in values, 50% in their differences, and 85% of those with the right sign). Its mean signed error is -9.8%, and its largest is 3.71 Å². Its differences between related molecules are 38% off, and 10 of the 11 that are clearly not zero have the right sign. On those 13, BEB on G₀W₀'s levels is off by 22.7%, and misses the limits too. On 7 more (alcohols, oxides of nitrogen and C2H2), which are too few to judge, the two are off by 12.5% and 20.6%, or 16.1% and 19.5% with a rough value for SiMe4.", "The rates, and the cross sections away from the peak, aren't checked.", "On 240 measured photoelectron bands up to 20 eV, of 50 small closed-shell molecules with no metal (matched in order), G₀W₀ is off by a mean of 0.24 eV (1.6%) and at most 1.0 eV, which passes the limit of 3% that was set beforehand. On 58 measured first bands of closed shells, many with heavy atoms, G₀W₀ is off by a mean of 0.15 eV (1.3%) and at most 0.5 eV, which passes the limit of 3% that was set beforehand. Radicals' aren't checked.", "On 16 measured polarisabilities (of hydrides, halides, three metallocenes and OsO4), ωB97M-V is off by a mean of 0.31 Å³ (3.6%), which passes the limit of 6% that was set beforehand, as do its trends. It had no case like this one, so this counts as unchecked."], "vertical_ionisation_energy_eV": {"ωB97M-V": 9.32, "PBE0-D3(BJ)": 9.12, "r²SCAN-D4": 8.99, "B2GP-PLYP-D3(BJ)": 9.33, "CCSD(T)": 9.39}, "Hartree–Fock_orbitals_[binding_eV,kinetic_eV,electrons]": [[10.5, 28.5, 2], [10.9, 36.6, 2, "moved to the ionisation energy"], [11.9, 24.8, 2], [12.5, 24.4, 2], [12.6, 27.5, 2], [13.2, 32.2, 2], [13.5, 29.9, 2], [13.8, 25.1, 2], [14.3, 28.6, 4], [14.7, 25.0, 2], [14.9, 29.5, 2], [15.3, 26.6, 2], [15.9, 27.0, 2], [17.1, 26.4, 4], [18.1, 29.5, 2], [20.7, 32.2, 2], [22.1, 26.4, 2], [25.9, 34.5, 4], [28.6, 37.5, 2], [29.0, 14.7, 2], [30.3, 16.4, 2], [33.3, 41.6, 2], [306.0, 435.9, 8], [423.8, 601.9, 2]], "BEB_cross_section_Å²": {"10 eV": 0.0966, "12 eV": 0.595, "15 eV": 2.48, "20 eV": 7.39, "30 eV": 14.5, "50 eV": 20.6, "70 eV": 21.8, "100 eV": 21.1, "200 eV": 16.6, "500 eV": 9.64, "1000 eV": 5.81}, "its_peak": {"eV": 74, "Å²": 21.8}, "BEB_rate_coefficient_for_Maxwellian_electrons_m³_per_s": {"kT = 2 eV": {"value": 4.2e-16, "with_the_methods'_highest_and_lowest_ionisation_energies": [4.1e-16, 4.6e-16]}, "kT = 3 eV": {"value": 3.7e-15, "with_the_methods'_highest_and_lowest_ionisation_energies": [3.6e-15, 3.9e-15]}, "kT = 5 eV": {"value": 2.6e-14, "with_the_methods'_highest_and_lowest_ionisation_energies": [2.6e-14, 2.7e-14]}, "kT = 10 eV": {"value": 1.4e-13, "with_the_methods'_highest_and_lowest_ionisation_energies": [1.4e-13, 1.5e-13]}}, "on_G₀W₀'s_levels": {"G₀W₀_levels_[binding_eV,kinetic_eV,electrons,make-up]": [[9.6, 40.3, 2, "54% N 2p, 22% Cl 3p"], [10.2, 27.5, 2, "45% Cl 3p, 22% As 4p"], [11.1, 25.0, 2, "98% Cl 3p"], [11.6, 24.5, 2, "90% Cl 3p"], [11.7, 27.3, 2, "79% Cl 3p"], [12.3, 33.0, 2, "57% C 2p"], [12.6, 31.9, 2, "56% C 2p, 22% H 1s"], [12.9, 23.8, 2, "49% Cl 3p"], [13.5, 29.7, 4, "44% C 2p, 29% H 1s"], [13.9, 24.8, 2, "38% Cl 3p, 25% C 2p"], [13.9, 30.1, 2, "46% C 2p, 30% H 1s"], [14.3, 26.4, 2, "47% C 2p, 27% H 1s"], [14.9, 27.3, 2, "44% C 2p, 23% H 1s"], [15.8, 27.0, 4, "52% C 2p, 20% H 1s"], [16.7, 30.0, 2, "48% C 2p, 20% H 1s"], [18.7, 35.3, 2, "26% N 2p, 25% H 1s"], [19.8, 24.9, 2, "31% As 4s"], [22.8, 35.1, 4, "46% C 2s, 32% H 1s"], [24.5, 14.8, 2, "89% Cl 3s"], [24.7, 38.4, 2, "33% C 2s"], [25.8, 17.2, 2, "60% Cl 3s"], [28.3, 40.8, 2, "39% N 2s, 22% C 2s"], [280.0, 435.5, 8, "99% C 1s", "DFT's"], [392.5, 601.4, 2, "100% N 1s", "DFT's"]], "BEB_cross_section_Å²": {"10 eV": 0.0484, "12 eV": 0.739, "15 eV": 3.45, "20 eV": 9.15, "30 eV": 17.2, "50 eV": 23.5, "70 eV": 24.6, "100 eV": 23.6, "200 eV": 18.3, "500 eV": 10.6, "1000 eV": 6.34}, "its_peak": {"eV": 70, "Å²": 24.6}, "BEB_rate_coefficient_for_Maxwellian_electrons_m³_per_s": {"kT = 2 eV": 5.3e-16, "kT = 3 eV": 4.7e-15, "kT = 5 eV": 3.2e-14, "kT = 10 eV": 1.7e-13}, "agreement": "Its first level, at 9.60 eV, is 3% above ωB97M-V's vertical ionisation energy. Its peak is 13% above that on Hartree–Fock's levels, and its rate at kT = 3 eV is 27% above theirs."}, "in_ωB97M-V": {"dipole_moment_D": 3.42, "mean_polarisability_Å³": 17.7}, "atoms_in_ωB97X-D3(BJ)_Å": "As 0.000 0.000 0.000; Cl -1.997 -0.555 0.643; Cl -0.392 2.167 -0.263; C 0.509 0.720 -3.582; C 0.820 -0.508 -2.714; C 2.196 -0.354 -2.060; C 0.788 -1.781 -3.568; N -0.203 -0.660 -1.659; H -0.485 0.622 -4.047; H 1.252 0.825 -4.389; H 0.514 1.638 -2.976; H 2.976 -0.320 -2.835; H 2.416 -1.200 -1.391; H 2.270 0.584 -1.484; H 1.027 -2.663 -2.955; H 1.513 -1.715 -4.395; H -0.213 -1.929 -4.005; H -1.153 -0.632 -2.008", "run_times": ["ωB97X-D3(BJ) relaxations of a neutral species, with its vibrations, and its single points in four functionals and with spin–orbit coupling, and its ions at that structure, its Hartree–Fock orbitals and its dipole in small fields, in PySCF (18 atoms): 875 s on 8 vCPUs (Intel Xeon).", "ωB97X-D3(BJ) single points of a neutral and its cation, with the neutral's Hartree–Fock orbitals and G0W0 levels, in PySCF (18 atoms): 318 s on 8 vCPUs (Intel Xeon)."]}